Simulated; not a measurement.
{"formula": "Cs3NaTi2Cl9", "space_group": "C2/m", "property": "band gap", "method": {"name": "HSE06, without phonons or spin–orbit coupling", "program": "dft", "known_error": "In our tests HSE06 left no gap in two magnets that are measured to have one of about 1 eV or more."}, "notes": ["The calculation keeps the crystal's symmetry, so it could miss a gap that needs orbitals or charges to order, or atoms to pair.", "The remaining notes are on the crystal's structure and ground state.", "r²SCAN+U+rVV10 can choose the wrong magnetic order, or give one to a crystal that really has none.", "With a U, an order of the d orbitals can distort a crystal far more than it really does."], "caution": "The crystal's structure or ground state is in some doubt; see the notes after the results.", "structure": {"cell": {"a": 12.587, "b": 7.258, "c": 8.916, "beta": 90.52}, "sites": [["Cs", "2a", 0, 0, 0], ["Cs", "4i", 0.3343, 0, 0.6575], ["Na", "2c", 0, 0, 0.5], ["Ti", "4i", 0.3317, 0, 0.164], ["Cl", "2b", 0, 0.5, 0], ["Cl", "4e", 0.25, 0.25, 0], ["Cl", "4i", 0.1722, 0, 0.3191], ["Cl", "8j", 0.0873, 0.2603, 0.6808]], "relaxed_in": "r²SCAN+U+rVV10 (U = 1.4 eV on Ti)", "starting_structure": "a calculated one from the Alexandria database"}, "values": {"band_gap_eV": 0.0, "sizes_of_the_largest_moments_within_atomic_spheres_μB": {"Ti": 1.19}}, "ground_state": {"method": "r²SCAN+U+rVV10", "program": "dft", "energy_above_hull_meV_per_atom": 19, "band_gap_eV": 0.0, "magnetic_order": "antiferromagnetic", "kind_of_order_is_decided_in_this_method": false}, "notes_on_the_results": {"notes": ["The bands touch, cross or nearly do, so any gap is under 0.05 eV.", "The band edges aren't followed once the gap has closed, so how far the bands overlap or have crossed is unknown.", "The remaining notes are on the crystal's structure and ground state.", "The crystal's relaxation began in space group P-3m1 with 15 atoms in the primitive cell, and didn't keep that symmetry.", "The magnetic order is undecided, since the lowest states are too close to rank with confidence.", "The ground state's Fermi level lies about 0.4 eV above a gap of about 0.4 eV, with 2 electrons between them for every 30 atoms, and about 0.2 eV below a gap of about 0.9 eV, with 2 holes between them for every 30 atoms.", "The crystal comes out as a metal with its U, which suits insulators: a U favours moments, and an order of charges or orbitals that would open a gap can be missed."]}, "run_times": {"this_property": ["HSE06 single point with band energies, 4 runs (30 atoms, 16 k-points, spin-polarised): from 81 s (bands at 5 k-points) to 5.7 min (bands at 15 k-points) on 32 vCPUs, summing to 11 min.", "PBEsol+U single point, 2 runs (30 atoms, 4 k-points, spin-polarised): 14 to 21 s each on 4 vCPUs.", "PBEsol+U search for the lowest filling of the orbitals (30 atoms, 4 k-points, spin-polarised, light settings): 16 min on 4 vCPUs (Intel Xeon).", "Together these used 6.9 vCPU-hours."]}}